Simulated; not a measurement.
{"formula": "RaSr3Co4O12", "space_group": "P1", "property": "band gap", "method": {"name": "HSE06, without phonons or spin–orbit coupling, but for the values that name the coupling", "program": "dft", "known_error": "In our tests on 44 magnetic insulators of 3d metals, HSE06 missed the measured gap, mostly an edge of absorption, by 0.7 eV on average, and was usually too wide."}, "notes": ["Whether the gap is direct is judged in the zone of the magnetic cell, which is twice as large as the crystal's primitive cell and folds its bands.", "Excitations within a partly filled d shell can absorb light far below this gap.", "That is with the moments along c, and is only an estimate, since a magnet's band edges may be other states in the two methods.", "The remaining notes are on the crystal's structure and ground state.", "Nearly all the compounds of Ra from which the hull is built are copies of like elements' compounds, so a missing competing phase is likelier than usual.", "r²SCAN+U can choose the wrong magnetic order, or give one to a crystal that really has none.", "With a U, an order of the d orbitals can distort a crystal far more than it really does."], "caution": "Some of these results are doubtful; see the notes after them.", "structure": {"cell": {"a": 4.852, "b": 5.535, "c": 9.487, "alpha": 90.03, "beta": 92.03, "gamma": 90}, "sites": [["Ra", "1a", 0, 0, 0], ["Sr", "1a", 0.013, 0.5003, 0.5023], ["Sr", "1a", 0.4889, 0.499, 0.17], ["Sr", "1a", 0.5257, 0.9998, 0.6663], ["Co", "1a", 0.1956, 0.5, 0.8271], ["Co", "1a", 0.3487, 0.0001, 0.343], ["Co", "1a", 0.6953, 0.5, 0.8272], ["Co", "1a", 0.8491, 0.0005, 0.3424], ["O", "1a", 0.0878, 0.2279, 0.2698], ["O", "1a", 0.0989, 0.7725, 0.2703], ["O", "1a", 0.1214, 0.0008, 0.4931], ["O", "1a", 0.4214, 0.5001, 0.678], ["O", "1a", 0.4572, 0.2777, 0.9047], ["O", "1a", 0.457, 0.7223, 0.9049], ["O", "1a", 0.5762, 0.0003, 0.1916], ["O", "1a", 0.6072, 0.2247, 0.4159], ["O", "1a", 0.6168, 0.7764, 0.4163], ["O", "1a", 0.9303, 0.7204, 0.7484], ["O", "1a", 0.9305, 0.2796, 0.7482], ["O", "1a", 0.9669, 0.5001, 0.9782]], "relaxed_in": "r²SCAN+U (U = 2.3 eV on Co)", "starting_structure": "a guess, made by putting other elements into another crystal's structure, with its cell estimated from like compounds, by learned potentials and a fit to DFT's volumes"}, "values": {"band_gap_eV": 2.77, "gap_type": "direct", "least_direct_gap_eV": 2.77, "band_gap_with_spin_orbit_eV": 2.71, "sizes_of_the_largest_moments_within_atomic_spheres_μB": {"Co": 0.96}}, "ground_state": {"method": "r²SCAN+U", "program": "dft", "energy_above_hull_meV_per_atom": 17, "band_gap_eV": 1.61, "band_gap_with_spin_orbit_eV": 1.55, "magnetic_order": "antiferromagnetic", "kind_of_order_is_decided_in_this_method": false}, "notes_on_the_results": {"notes": ["Those differ slightly, which adds to the error of any difference between the runs, and can by itself fail a check.", "HSE06's result is from a start with the d or f orbitals filled another way.", "From the usual start a spin shrank or turned over, and the run ended within 1 meV per atom of it, with no atom moved.", "The gap with spin–orbit coupling is HSE06's, less the 0.06 eV that the coupling takes from the gap in r²SCAN+U on this structure.", "The remaining notes are on the crystal's structure and ground state.", "The crystal's structure is within 0.1 Å of space group Pm.", "The crystal's relaxation began in space group Pm with 20 atoms in the primitive cell, and didn't keep that symmetry.", "The magnetic order is undecided, since the lowest states are too close to rank with confidence."]}, "run_times": {"this_property": ["HSE06 single point with band energies (40 atoms, 12 k-points, bands at 2 k-points, spin-polarised): 48 min on 32 vCPUs (Intel Xeon).", "PBEsol+U single point, 2 runs (40 atoms, 8 k-points, spin-polarised): 2.4 to 8.3 min each on 4 vCPUs (Intel Xeon).", "PBEsol+U search for the lowest filling of the orbitals (40 atoms, 8 k-points, spin-polarised, light settings): 6.5 min on 16 vCPUs (Intel Xeon).", "HSE06 single point with band energies (40 atoms, 12 k-points, bands at 2 k-points, spin-polarised): 2.7 min on 32 vCPUs (Intel Xeon).", "Together these used 30 vCPU-hours."]}}